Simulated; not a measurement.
{"formula": "K3Zn2SnF9", "space_group": "P-3m1", "property": "Mössbauer parameters", "of": {"nucleus": "119Sn"}, "method": {"name": "r²SCAN", "program": "dft", "known_error": "In our tests its isomer shifts missed 27 measured ones by 0.12 mm/s on average, and its splittings were typically a quarter off, and too large for tin(II)."}, "notes": ["The parameters are for atoms at rest. Velocities are for the γ ray of 23.87 keV. The splitting has the sign of eQVzz, for the excited level's tabulated quadrupole moment Q of −132 mb (Stone, IAEA, INDC(NDS)-0833, 2021).", "The isomer shift is against CaSnO₃ or SnO₂, from the density at the nucleus by a straight line that is fitted to the measured shifts of 27 sites. How well it ranks similar crystals hasn't been tested.", "Spin–orbit coupling is left out, which can move the gradients at and beside Sn. In our tests it moved some heavy elements' by next to nothing, and Bi's in Bi₂Se₃ by over half.", "The remaining notes are on the crystal's structure and ground state.", "The gap of a halide in r²SCAN is typically 25 to 35% too narrow, by our tests."], "values": {"sites": {"Sn": {"isomer_shift_mm_per_s": 4.42, "quadrupole_splitting_mm_per_s": 0.38, "Vzz_1e21_V_per_m2": -4.61, "asymmetry": 0, "Vzz_axis": "along c"}}}, "structure": {"cell": {"a": 5.868, "c": 7.725}, "sites": [["K", "1a", 0, 0, 0], ["K", "2d", "1/3", "2/3", 0.2856], ["Zn", "2d", "1/3", "2/3", 0.8482], ["Sn", "1b", 0, 0, 0.5], ["F", "3e", 0.5, 0, 0], ["F", "6i", 0.1716, 0.8284, 0.7005]], "relaxed_in": "r²SCAN", "starting_structure": "a calculated one from the Alexandria database"}, "ground_state": {"method": "r²SCAN", "program": "dft", "energy_above_hull_meV_per_atom": 78, "magnetic_order": "none"}, "notes_on_the_results": {"notes": ["By Löwdin's projections, Sn's valence shell holds 1.84 s and 0.99 p electrons, of which the p orbital along the axis of Vzz holds 0.35 electrons, and the two across it 0.32 each on average. These counts move charge from anions to cations, so they compare only between sites with like neighbours, and to about 0.03 electron. In our tests an imbalance of under 0.2 electron followed the gradient poorly. In a few test crystals an s electron was worth about +3.6 mm/s of shift, and a p electron −0.4."]}, "run_times": {"this_property": ["r²SCAN single point with electric field gradients (15 atoms, 240 k-points): 21 s on 4 vCPUs (Intel Xeon).", "r²SCAN single point (15 atoms, 240 k-points): 29 s on 4 vCPUs (Intel Xeon).", "Together these used 3.3 vCPU-minutes."]}}